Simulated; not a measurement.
{"formula": "Hg2SiF8", "space_group": "C2/m", "property": "band gap", "method": {"name": "HSE06, without phonons or spin–orbit coupling, but for the values that name the coupling", "program": "dft", "known_error": "In our tests on 150 semiconductors to which it gave 1 to 4 eV, HSE06 missed the measured gap by 0.3 eV on average, and was up to about 1 eV too narrow in ionic ones."}, "notes": ["HSE06's band edges were sought on its k-mesh, at points where the ground state's bands lie at or near their edges, and where its own levels pointed to a narrower gap. So a place that symmetry doesn't fix is usually taken from those bands, and is only rough.", "The change that spin–orbit coupling makes to the gap is from HSE06 made self-consistent with it.", "In our tests on 16 gaps under 4 eV, HSE06 with the coupling was 0.2 eV narrower than measured on average, and it can be 1 eV narrower in an ionic crystal.", "Coordinates of k are in the reciprocal axes of the conventional cell."], "structure": {"cell": {"a": 9.21, "b": 7.149, "c": 4.526, "beta": 99.38}, "sites": [["Hg", "4i", 0.347, 0, 0.1911], ["Si", "2a", 0, 0, 0], ["F", "4i", 0.1197, 0, 0.3266], ["F", "4i", 0.4035, 0, 0.7151], ["F", "8j", 0.1059, 0.1658, 0.8717]], "relaxed_in": "r²SCAN", "starting_structure": "a calculated one from the Alexandria database"}, "values": {"band_gap_eV": 3.83, "gap_type": "indirect", "valence_top_at": "near k = (0.6, 0.27, −0.35)", "conduction_bottom_at": "Γ", "least_direct_gap_eV": 4.48, "least_direct_gap_at": "Γ", "band_gap_with_spin_orbit_eV": 3.71, "least_direct_gap_with_spin_orbit_eV": 4.31}, "ground_state": {"method": "r²SCAN", "program": "dft", "energy_above_hull_meV_per_atom": 31, "band_gap_eV": 2.5, "band_gap_with_spin_orbit_eV": 2.38, "magnetic_order": "none"}, "run_times": {"this_property": ["HSE06 single point with band energies, 2 runs (11 atoms): 11 s (36 k-points, bands at 2 k-points) and 19 s (75 k-points, bands at 6 k-points) on 16 vCPUs (Intel Xeon).", "HSE06+SOC single point with band energies (11 atoms, 36 k-points, bands at 2 k-points): 61 s on 16 vCPUs (Intel Xeon).", "Together these used 24 vCPU-minutes."]}}